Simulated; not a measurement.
{"formula": "Cs3TbEr2S6", "space_group": "C2/m", "property": "relaxed structure and formation energy", "method": {"name": "r²SCAN+rVV10", "program": "our DFT code"}, "notes": ["A learned potential took the relaxation's first steps, and DFT finished it. No distortion of lower symmetry was looked for, except any that an order of spins or orbitals brings, so the crystal may be unstable against one.", "The hull is built from a list of measured and predicted phases of these elements, in the same method. Most of those were relaxed by a learned potential and then loosely by DFT, which in a few left the potential's cell as it was.", "A label such as Cs1 counts that element's sites, in the structure's order.", "The formation energy is relative to bcc Cs, hcp Tb (taken without spin, though weak 5d moments would lower that metal by about 20 meV per atom in r²SCAN with 4f frozen), hcp Er (taken without spin, though weak 5d moments would lower that metal by about 20 meV per atom in r²SCAN with 4f frozen) and orthorhombic S₈.", "Our list of phases has no other structure of this formula, so none was compared.", "Tb and Er are calculated as trivalent, with their 4f electrons held in the core, so those moments and levels are left out. Their PAW files are pslibrary's, regenerated with an added f projector that was set by agreement with VASP.", "Holding 4f in the core leaves false steps in formation energy from one lanthanide to the next. The energy above the hull mostly cancels these steps. A frozen 4f shell overstates the lanthanides' contraction. In our r²SCAN tests against measured cells, insulators' volumes were typically 2% too large with Pr or Nd and 1 to 2% too small with Dy to Tm, against 0.5% too large with Y, La or Lu.", "The gap in r²SCAN+rVV10 is usually too narrow, but the 4f levels that are left out, above all Pr's and Tb's, can really lie inside a wide gap, and make the real one narrower still."], "structure": {"cell": {"a": 6.987, "b": 12.103, "c": 8.347, "beta": 106.2}, "sites": [["Cs", "2a", 0, 0, 0], ["Cs", "4g", 0, 0.334, 0], ["Tb", "2d", 0, 0.5, 0.5], ["Er", "4h", 0, 0.1667, 0.5], ["S", "4i", 0.2237, 0, 0.6819], ["S", "8j", 0.2291, 0.3315, 0.6822]], "relaxed_in": "r²SCAN+rVV10", "before_relaxation": {"source": "a calculated one from the Alexandria database", "space_group": "C2/m", "cell": {"a": 7.083, "b": 12.268, "c": 8.399, "beta": 106.32}, "sites": [["Cs", "2a", 0, 0, 0], ["Cs", "4g", 0, 0.3338, 0], ["Tb", "2d", 0, 0.5, 0.5], ["Er", "4h", 0, 0.1667, 0.5], ["S", "4i", 0.2237, 0, 0.6807], ["S", "8j", 0.2286, 0.3317, 0.6809]]}}, "values": {"formation_energy_eV_per_atom": -2.175, "energy_above_hull_meV_per_atom": 3, "band_gap_eV": 2.4, "gap_is_direct": false, "least_direct_gap_eV": 2.73, "density_g_per_cm3": 5.31, "volume_Å3_per_atom": 28.24, "magnetic_order_without_4f_moments": "none", "dimensions_of_bonding": 3, "is_polar": false, "nearest_neighbours_Å": {"Er–S": 2.74, "Tb–S": 2.77, "Cs–S": 3.44}, "neighbours": {"Cs1": "6 S (2 at 3.44 and 4 at 3.46 Å)", "Cs2": "6 S (2 at 3.44 and 4 at 3.46 Å)", "Tb": "6 S at 2.77 Å [TbS₆ octahedron, angles 85 to 95°]", "Er": "6 S at 2.74 Å [ErS₆ octahedron, angles 85 to 94°]", "S1": "2 Er at 2.74 Å, 1 Tb at 2.77 Å and 3 Cs (1 at 3.44 and 2 at 3.46 Å)", "S2": "2 Er at 2.74 Å, 1 Tb at 2.77 Å and 3 Cs (1 at 3.44 and 2 at 3.46 Å)"}, "lowest_mixture_of_other_formulas": [{"formula": "CsErS2", "space_group": "P6_3/mmc", "share_of_atoms": 0.667, "formation_energy_eV_per_atom": -2.178, "structure_is_by_analogy": true}, {"formula": "CsTbS2", "space_group": "P6_3/mmc", "share_of_atoms": 0.333, "formation_energy_eV_per_atom": -2.178, "structure_is_from": "the Materials Project"}], "energy_above_that_mixture_meV_per_atom": 3}, "notes_on_the_results": {"notes": ["Through its 6 S, Tb shares edges with 6 Er. Through its 6 S, Er shares edges with 3 Tb and 3 Er. That count leaves out Cs.", "No moments survive from a start with parallel spins.", "The band gap is indirect, from Γ to the zone-boundary point k = (0.5, 0.5, −0.5). The least direct gap lies at a point near k = (0.5, 0.39, −0.5). Here k is in the reciprocal axes of the conventional cell."], "on_the_method": {"known_error": "On compounds with a large volume per atom in our tests, it missed measured formation enthalpies by 0.06 eV per atom and volumes by 1.7% on average. Its competing phases and elements may have used any of our builds. Put on one zero, their energies agreed within 0.13 meV per atom in nine of ten, but about one magnetic run in fifty ended in another state."}}, "run_times": {"relaxation_and_ground_state": ["The learned potential PET-OMat, first guess at the structure, which DFT may not use (12 atoms): 7 s on 4 vCPUs (AMD EPYC).", "Our DFT code, r²SCAN+rVV10 single point (12 atoms, 30 k-points, spin-polarised): 75 s on 4 vCPUs (Intel Xeon).", "Our DFT code, r²SCAN+rVV10 single point (12 atoms, 108 k-points): 13 s on 16 vCPUs (Intel Xeon).", "Our DFT code, r²SCAN+rVV10 relaxation (12 atoms, 30 k-points, 4 steps): 13 s on 16 vCPUs (Intel Xeon).", "Our DFT code, r²SCAN+rVV10 single point with band energies, 3 runs (12 atoms, 30 k-points): from 8 s (bands at 36 k-points) to 16 s (bands at 51 k-points) on 16 vCPUs (Intel Xeon), summing to 34 s.", "Together these used 21 vCPU-minutes."]}}